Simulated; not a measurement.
{"material": "amorphous Sb₁₇Te₅₁Se₃₂", "nominal_atomic_percent": {"Sb": 17.0, "Se": 32.0, "Te": 51.0}, "how_its_cells_were_made": "A learned potential (a NEP) cooled 6 melts of about 100 atoms (starting temperature 1200 K) at 0.7 K/ps, under 0.3 GPa, and another, PET-MAD, annealed them. VASP, in r²SCAN+rVV10 without spin, then relaxed each glass's atoms and volume at 0 K. The melts were cooled under a load, which was chosen to bring six trial glasses near their measured densities. So fast a quench leaves more disorder than a real glass has, and the composition may really crystallise or unmix.", "cell": "Number 3 of 6. One cell's values scatter about the glass's.", "atoms_in_the_cell": {"Sb": 16, "Se": 31, "Te": 49}, "structure": {"method": "A learned potential's quench, last relaxed in r²SCAN+rVV10 by our DFT code.", "cubic_cell_side_angstrom": 14.75, "positions_angstrom": {"Sb": [[5.61, 7.39, 10.83], [1.09, 5.5, 11.67], [13.61, 2.86, 9.62], [7.58, 2.45, 3.09], [2.31, 2.1, 7.51], [3.31, 8.98, 13.32], [6.93, 1.8, 6.94], [2.97, 2.47, 12.95], [13.57, 0.87, 6.17], [6.03, 5.46, 6.11], [9.97, 4.38, 5.53], [11.29, 4.09, 12.55], [10.28, 9.11, 13.7], [12.79, 7.38, 9.72], [10.59, 4.68, 1.63], [14.15, 8.85, 13.61]], "Se": [[1.08, 1.81, 5.24], [13.3, 13.41, 3.14], [10.27, 1.67, 12.68], [7.91, 12.13, 5.4], [12.59, 4.01, 0.08], [3.62, 4.69, 11.8], [0.36, 3.14, 12.45], [0.48, 0.92, 8.98], [6.66, 9.51, 9.63], [7.05, 8.77, 3.93], [9.46, 2.38, 1.32], [8.16, 5.09, 3.78], [12.0, 4.06, 3.83], [14.66, 11.09, 0.57], [9.15, 1.83, 5.23], [8.81, 10.64, 12.11], [9.51, 10.17, 1.25], [12.52, 3.01, 7.17], [2.62, 6.58, 14.45], [9.34, 5.61, 13.55], [12.83, 7.63, 0.94], [12.81, 6.8, 12.27], [10.95, 5.59, 9.19], [0.28, 5.02, 9.13], [7.63, 4.21, 7.86], [7.25, 14.34, 2.5], [5.82, 8.52, 13.28], [3.13, 8.02, 10.78], [12.3, 10.64, 13.28], [5.13, 3.07, 5.41], [3.83, 0.98, 10.85]], "Te": [[4.63, 14.25, 14.75], [14.1, 10.15, 6.99], [8.38, 0.19, 9.4], [0.73, 9.71, 4.29], [11.93, 11.89, 4.7], [0.19, 5.76, 2.88], [3.48, 0.37, 2.77], [12.44, 1.19, 3.55], [1.84, 12.46, 7.51], [5.53, 13.59, 12.04], [5.46, 2.65, 9.67], [4.23, 6.72, 3.52], [5.53, 14.21, 4.5], [12.68, 9.6, 2.62], [10.7, 9.41, 9.76], [1.77, 7.79, 1.77], [13.97, 13.91, 12.09], [2.48, 7.59, 6.83], [12.87, 0.54, 14.23], [7.13, 11.7, 13.74], [9.55, 13.33, 3.72], [10.88, 13.26, 0.92], [4.36, 9.44, 6.08], [7.91, 2.3, 11.28], [1.72, 14.02, 13.39], [2.16, 11.93, 1.38], [8.9, 7.21, 9.23], [6.97, 4.77, 13.07], [4.26, 3.07, 1.77], [0.48, 0.71, 0.92], [2.42, 4.55, 4.12], [12.89, 7.75, 6.44], [8.7, 14.03, 14.13], [4.09, 5.79, 8.21], [3.79, 14.38, 7.38], [9.43, 10.95, 7.11], [8.65, 7.89, 2.2], [5.92, 2.19, 14.27], [5.49, 5.78, 1.27], [11.21, 13.28, 7.59], [4.12, 10.02, 1.5], [0.56, 10.01, 10.73], [4.74, 10.75, 8.44], [8.23, 7.99, 6.29], [10.91, 8.06, 4.42], [2.55, 11.92, 11.29], [1.67, 12.28, 4.54], [11.01, 14.59, 10.09], [13.15, 11.34, 9.49]]}}, "density": {"method": "The volume that VASP's r²SCAN+rVV10 gave after the learned potential's quench.", "known_error": "It was about 4% under the measured density in 32 chalcogenide glasses and films.", "g_per_cm3": 5.51}, "thermal_conductivity": {"method": "Calculated by the harmonic theory of Allen and Feldman, in r²SCAN+rVV10 without spin, by our plane-wave PAW DFT code. That relaxed the cell's atoms again at its volume, to 0.003 eV/Å, and found its force constants by perturbation theory, at 300 eV and Γ. They were interpolated to 4×4×4 wavevectors. The long-ranged forces of the Born charges are left out in this cell, where the filled and empty levels at that k-point, which may be a defect's, lie within 0.5 eV, and the levels there are smeared by 0.05 eV. A mode's diffusivity sums its couplings to the others by the heat flux, and we gave that sum's delta function a Gaussian's standard deviation of 0.29 meV, which is four spacings of the lower half of the modes. The modes have Bose–Einstein statistics, and the structure is frozen at every temperature. Anharmonicity, the long free paths of sound waves, any electrons' heat and a film's interfaces are left out.", "known_error": "It usually reads low, and it failed its check on changes. For about 35 chalcogenide glasses and films at room temperature, it gave a median of about 0.75 of the measured value, and 0.6 to 1.15 for eight in ten. Most bulk selenides read about 0.7, as did Ge₂Sb₂Te₅, the best-measured film, while one laboratory's films and two Te-rich glasses mostly read high. It followed the changes among bulk Ge–Ga–Se glasses, but among like tellurides it did worse than assuming none. Other temperatures are unchecked, and many such glasses soften or crystallise below 600 K.", "cautions": ["Some of these results are doubtful; see the notes after them."], "at_300_k_w_per_m_k": 0.156, "along_x_y_and_z_at_300_k_w_per_m_k": [0.151, 0.135, 0.181], "by_temperature_w_per_m_k": {"100 K": 0.146, "150 K": 0.152, "200 K": 0.154, "250 K": 0.155, "300 K": 0.156, "400 K": 0.156, "500 K": 0.156, "600 K": 0.157}, "notes_on_the_results": {"cautions": ["In this cell, some interpolated modes away from Γ are imaginary, and are left out."]}}, "run_times": ["r²SCAN+rVV10 relaxation, perturbation theory and Allen–Feldman sums in our DFT code (96 atoms): 1,034 s on 16 vCPUs (AMD EPYC)."]}